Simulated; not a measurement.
{"formula": "Mg3Nb2O8", "space_group": "Cmce", "property": "point defect", "of": {"defect": "Cl on O's site", "site": ["O", "8f", 0, 0.0012, 0.2423]}, "method": {"name": "r²SCAN supercell at one k-point, searched from several starting structures in PBEsol, relaxed in VASP, given its energies by single points in our DFT code, corrected for its size, and set against HSE06's band edges", "program": "VASP 6.6.1 for the supercells' structures, with our DFT code for their energies, our DFT code for the band edges and the permittivity, and pydefect 0.10.1 for the correction", "known_error": "Twenty donors' levels were 0.15 eV from measured ones on average, but the seven deeper than 0.1 eV were 0.4 off and the worst 1.4; formation energies were 0.5 eV off for Schottky and Frenkel pairs, nearly all in halides, and a like calculation of neutral oxygen vacancies was 0.8 eV off. All those tests but the oxygen vacancies' had VASP's energies for the supercells, and not our DFT code's. The cells weren't relaxed again in our DFT code, which would usually change the energies only slightly. A capture's relaxation and emission peak are more sensitive to that."}, "notes": ["Only the nearest neighbours are listed, so longer bonds may be left out. In such a compound of Nb, HSE06's gap may be too wide as well as too narrow, and the levels' depths err with it. The edges' error also passes into the formation energies of charged states, and of those with a shallow or localised carrier.", "The remaining notes are on the crystal's structure and ground state.", "In a wide-gap oxide of Ti, V, Nb, Ta, Mo or W, the gap in r²SCAN is typically 0 to 15% below the measured edge of absorption, by our tests."], "caution": "Some of these results are doubtful; see the notes after them.", "structure": {"cell": {"a": 6.124, "b": 11.861, "c": 8.574}, "sites": [["Mg", "4a", 0, 0, 0], ["Mg", "8e", 0.25, 0.1305, 0.25], ["Nb", "8f", 0, 0.1246, 0.6176], ["O", "8f", 0, 0.0012, 0.2423], ["O", "8f", 0, 0.2434, 0.2322], ["O", "16g", 0.2418, 0.1162, 0.4917]], "relaxed_in": "r²SCAN", "starting_structure": "a guess, made by putting other elements into another crystal's structure, and relaxing or resizing it with learned potentials"}, "values": {"host_band_gap_eV": 6.11, "stable_charges": [1, 0], "further_charges_may_be_stable": true, "transition_levels": [{"charges": "+1/0", "above_valence_band_eV": 4.88, "below_conduction_band_eV": 1.23, "kind": "electron localised at the defect"}], "formation_energy_with_fermi_level_at_valence_band_top_eV": {"+1": -3.31, "0": 1.57}, "formation_energy_with_fermi_level_in_mid_gap_eV": -0.25, "growth_for_these_energies": {"favours_the_defect": "most", "chemical_potentials_from_elements_at_0_K_eV": {"Cl": -2.15, "O": -3.84}, "in_equilibrium_with": ["the phases into which the crystal would decompose, in its place", "solid Mg₄Nb₂O₉ from the Materials Project", "solid MgNb₂O₆ from the Materials Project", "solid MgCl₂ from the Materials Project", "solid MgNb₂O₄ from our own calculations"]}, "unpaired_electrons": {"+1": 0, "0": 1}, "capture_of_a_carrier": {"charge_before": 0, "captures": "hole", "zero_phonon_line_eV": 4.88, "relaxation_energy_eV": 0.79, "mean_phonon_energy_meV": 84, "huang_rhys_factor": 9.4, "classical_barrier_to_nonradiative_capture_eV": 5.26, "emission_peak_if_radiative_eV": 4.08, "emission_width_at_300_K_eV": 0.63}}, "ground_state": {"method": "r²SCAN", "program": "our DFT code", "energy_above_hull_meV_per_atom": 46, "magnetic_order": "none"}, "notes_on_the_results": {"notes": ["Charges from +1 to −3 were calculated, in a supercell of 78 atoms whose images lie 10.5 Å apart. There, at one mean-value k-point, away from Γ, VASP relaxed 21 defect structures with PBEsol, and then, with r²SCAN, the best at each charge that the defect held. A relaxation stops, often at its first step in the second functional, once it is predicted to gain under 4 meV more in the first or 8 meV in the second, and that gain is counted. One that runs out of steps may have up to 50 meV left. The size correction (after Kumagai and Oba) uses a static permittivity of 8.1 to 9.1 by axis. Of three sites it is on the one that is lowest in PBEsol at a charge of +1. Its other charges were started only there, and on another site its levels may differ.", "Aligned by the mean electrostatic potential, HSE06's valence-band top lies 0.75 eV below r²SCAN's, and its conduction-band bottom 0.39 eV above r²SCAN's, whose gap is 4.97 eV with the supercell's settings. Unless it is said below, a deep level stays put while those edges move, so its depth changes by that edge's shift.", "The formation energies and levels are from single points in our DFT code with r²SCAN, at the same k-point, on the structures that VASP relaxed: the perfect cell's and the defect's at charges of +1, 0, −1, −2 and −3, and also as the trapped electron distorts it. The elements' energies are our DFT code's too, as the chemical potentials are. The structures, the spins, the orbitals that decide which states count and the relaxation that follows a capture are VASP's. So are r²SCAN's own gap and band edges above, and the energy by which the perfect crystal traps a carrier, which therefore compares only roughly with the energies here.", "At the level (+1/0) the electron is localised on a single Nb (one with 1 Cl and 6 O neighbours). Its energy is taken from the orbital that it fills, in the distorted cell with that orbital empty, since r²SCAN would spread it out, and moves with the conduction-band bottom from r²SCAN to HSE06.", "At a charge of +1, it has 3 Mg at 2.36 to 2.45 Å and 1 Nb at 3.00 Å, where O had 1 Nb at 1.92 Å and 3 Mg at 2.08 to 2.17 Å, and lies 0.3 Å off the site, and one Nb atom has moved 1.4 Å away from the defect's site. At a charge of −2, with one unpaired electron and 58% of the atoms' spin on one Nb, it has 3 Mg at 2.38 to 2.57 Å, 1 O at 2.87 Å and 1 Nb at 2.99 Å, where O had 1 Nb at 1.92 Å, 3 Mg at 2.08 to 2.17 Å and 1 O at 3.06 Å, and lies 0.3 Å off the site, and one Nb atom has moved 1.3 Å away from the defect's site. At a charge of −3, it has 3 Mg at 2.39 to 2.61 Å, 1 O at 2.87 Å and 2 Nb at 3.09 Å, where O had 1 Nb at 1.92 Å, 3 Mg at 2.08 to 2.17 Å and 1 O at 3.06 Å, and lies 0.3 Å off the site, and one Nb atom has moved 1.4 Å away from the defect's site. At a charge of 0 the defect has the localised electron. 73% of its orbital is on one Nb, with 6% on one O nearby. The Nb's 6 bonds to O, of 1.86 to 2.30 Å, lengthen by between 0.04 and 0.09 Å, and its bond to Cl, of 3.00 Å, lengthens by 0.06 Å.", "These energies put the crystal 46 meV per atom above its competing phases of other formulas, so it is taken as level with them, which narrows the chemical potentials' range or fixes them.", "At a charge of 0 the defect can capture a hole from the valence-band top, which frees 4.88 eV. The atoms then move, by 1.3 amu^½ Å in mass-weighted distance, and give 0.79 eV to phonons, so the emission peaks at 4.08 eV. Of that relaxation, 0.33 eV is the correction for the cell's size, mostly for the ions' polarisation beyond it. The motion and its forces are only those within the cell. By the forces that set off that motion, the phonons' mean energy is 84 meV, and so the Huang–Rhys factor is 9.4. That makes the band 0.61 eV wide at half its height in the cold, and 0.63 eV at 300 K. The two states' parabolas cross 5.3 eV up, which is the classical barrier to capture without light. Any error in HSE06's gap passes into these energies. Stiff modes rule the phonons' mean energy, so the Huang–Rhys factor is a lower bound. The hole is taken from its band's edge, though by this method it first traps itself in this crystal, by 0.57 eV, which would lower the zero-phonon line by as much. In our tests in GaN, this method's emission peaks were 0.15 to 0.9 eV too low.", "At a charge of −2, but for the move of the conduction-band bottom to HSE06's, electrons are bound hardly more deeply than in the perfect crystal, if at all, and may lie on the host. So that charge isn't counted. By this method an electron also traps itself in the perfect crystal, by 0.91 eV, so no more than the rest of its depth binds it to the defect. Whether a charge more negative than 0 is stable isn't known, since that turns on an energy that this method can't give.", "Cl₂ and O₂ are taken as no richer than at 1000 K and 1 bar, and all else is at 0 K. With the Fermi level less than 3.31 eV above the valence-band top its energy is below zero, so it would form until it had pushed the Fermi level back. The supercell's shape and volume were held, and the strain around this Cl reaches its images, so the formation energies may be too high or too low.", "At one or more charges, the potentials at the distant atoms, on which the correction for the supercell's size is aligned, disagree among themselves. So that correction is unusually uncertain there, and the values that it's likeliest to spoil aren't given."]}, "run_times": {"this_property": ["Our DFT code, r²SCAN single point (26 atoms, 45 k-points): 11 s on 4 vCPUs (Intel Xeon).", "Our DFT code, HSE06 single point with band energies (26 atoms, 3×3×3 k-mesh, bands at 4 k-points): 2.0 min on 16 vCPUs (Intel Xeon).", "Our DFT code, r²SCAN single point with band energies (26 atoms, 90 k-points, bands at 4 k-points): 23 s on 4 vCPUs (Intel Xeon).", "Our DFT code, r²SCAN DFPT Γ-point phonons, permittivity and Born charges with their ground state (26 atoms, 45 k-points, further k-points of its own for the field's response): 55 s on 16 vCPUs (AMD EPYC).", "pydefect, finite-size charge corrections, 27 runs: 2 to 4 s each on 4 vCPUs, summing to 61 s.", "Our DFT code, r²SCAN single point, 7 runs (78 atoms, 1 k-point): from 42 s to 4.7 min (spin-polarised, charged cell) on 4 vCPUs (Intel Xeon), summing to 13 min.", "Our DFT code, r²SCAN single point with band energies (26 atoms, 90 k-points, bands at 13 k-points): 11 s on 4 vCPUs (AMD EPYC).", "Its runs, timed or not, include those on the perfect crystal, and any on an element, but not those behind its hull of competing phases."]}}